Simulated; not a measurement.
{"formula": "FeRh8", "space_group": "I4/mmm", "property": "electric field gradients and quadrupole couplings", "method": {"name": "r²SCAN", "program": "dft", "known_error": "In our tests on 74 crystals, none a known magnet or with a U, 83 quadrupole couplings lay typically 10% from the measured ones, but small ones can be far off, and in four salts with nearly degenerate d orbitals Fe's Mössbauer splittings were mostly 1.6 to 3 times too large."}, "notes": ["The gradients are for atoms at rest. Vzz is the tensor's principal value of largest size. A site's number counts its element's sites in the structure's order.", "The gradients are those of the magnetic state, whose order, uneven filling of the orbitals or slight distortion can give a site a gradient or an asymmetry that the structure's symmetry forbids. Where it makes a site's atoms differ, the largest is given.", "The remaining notes are on the crystal's structure and ground state.", "r²SCAN puts the magnetic metals Cr, Fe and Co too low in energy beside many of their compounds, so one that has been made can seem unstable, most of all where that element is among its competing phases.", "r²SCAN can give a metal moments that are too large, or that the real one lacks, and can choose the wrong order."], "caution": "Some of these results are doubtful; see the notes after them.", "values": {"sites": {"Fe": {"Vzz_1e21_V_per_m2": 0.16, "asymmetry": 0.0, "Vzz_axis": "along c"}, "Rh1": {"Vzz_1e21_V_per_m2": -1.22, "asymmetry": 0.32}, "Rh2": {"Vzz_1e21_V_per_m2": -0.61, "asymmetry": 0.9}}}, "structure": {"cell": {"a": 8.039, "c": 3.788}, "sites": [["Fe", "2a", 0, 0, 0], ["Rh", "8h", 0.3347, 0.3347, 0], ["Rh", "8i", 0.3323, 0, 0]], "relaxed_in": "r²SCAN", "starting_structure": "a calculated one from the Alexandria database"}, "ground_state": {"method": "r²SCAN", "program": "dft", "energy_above_hull_meV_per_atom": 35, "magnetic_order": "ferromagnetic"}, "notes_on_the_results": {"notes": ["At Fe, a coarser mesh of k-points changes the gradient by 6%.", "By Löwdin's projections, Fe's d orbitals hold 6.43 electrons, and dxy + dx²−y² − (dxz + dyz)/2 − dz² is +0.02, with z along the axis of Vzz. These counts move charge from anions to cations, so they compare only between sites with like neighbours, and to about 0.03 electron. A positive imbalance makes Vzz more positive, but uneven p orbitals, which aren't counted, often outweigh it.", "At Rh1 and Rh2, a coarser mesh of k-points may change the gradient by up to a quarter, or by 0.04 × 10²¹ V/m² where it is small.", "Where the asymmetry is near 1, Vzz's sign and axis say little."]}, "run_times": {"this_property": ["r²SCAN single point with electric field gradients, 2 runs (9 atoms, spin-polarised): 46 s (3,000 k-points) and 71 s (1,536 k-points) on 16 vCPUs.", "r²SCAN single point (9 atoms, 1,280 k-points, spin-polarised): 40 s on 16 vCPUs (AMD EPYC).", "Together these used 42 vCPU-minutes."]}}